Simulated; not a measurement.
{"formula": "In3Ga2", "space_group": "P4/mbm", "property": "orbital make-up of the electronic states", "method": {"name": "r²SCAN, with Löwdin's projections of the states", "program": "our DFT code", "known_error": "In our tests on 61 crystals, our DFT code and VASP agreed within 0.05 eV on a centre and 1 point on a share nine times in ten, but another choice of orbitals often changes a share by 10 to 60% of itself, and typically moves a centre by 0.1 eV, or by 0.3 for an early metal's d and 0.7 for a metal's p."}, "notes": ["Our DFT code projects the states on free atoms' orbitals, made orthogonal by Löwdin's method, and our own script averages over energy, so counts and shares are approximate.", "A shell's centre is the mean energy of the middle 80% of its filled states, over all its element's atoms, and its marks are the means around their 10% and 90% points. Its count includes its share of the bonds, so a formally empty shell has one too.", "Energies are from the Fermi level, and states are counted down to −17 eV. A shell may have gaps between its marks, so its centre is a mean and needn't be a level. Weight in a distant band can pull a mark far out, and the centre too.", "Densities of states are of both spins, and are converged to about 5%, except beside narrow peaks and in dips. Those at the Fermi level are averaged over about 0.1 eV, so beside a steep edge they take in its tail.", "The rest of the states lies in shells that aren't named, such as most elements' outer s, or in no orbital, as between the atoms.", "These states are calculated without spin–orbit coupling, which would split In 5p."], "caution": "The crystal's structure or ground state is in some doubt; see the notes after the results.", "values": {"filled_shells": {"In 5s": {"electrons_per_atom": 1.3, "centre_eV": -4.44, "lower_mark_eV": -8.6, "upper_mark_eV": -1.0}, "In 5p": {"electrons_per_atom": 1.6, "centre_eV": -3.81, "lower_mark_eV": -8.7, "upper_mark_eV": -0.6}, "Ga 4s": {"electrons_per_atom": 1.2, "centre_eV": -5.71, "lower_mark_eV": -9.5, "upper_mark_eV": -1.4}, "Ga 4p": {"electrons_per_atom": 2.0, "centre_eV": -3.7, "lower_mark_eV": -8.0, "upper_mark_eV": -0.6}}, "states_at_the_fermi_level_per_eV_per_atom": 0.42, "mean_states_per_eV_per_atom_in_ranges_from_the_fermi_level": {"−1.5 to 0 eV": 0.42, "−0.3 to 0 eV": 0.41, "0 to 0.3 eV": 0.43, "0 to 1.5 eV": 0.42}, "shares_at_the_fermi_level_percent": {"In 5p": 40, "Ga 4p": 29, "In 5s": 19, "Ga 4s": 10, "the rest": 2}, "states_at_the_fermi_level_per_eV_per_atom_of_its_element": {"In 5s": 0.13, "In 5p": 0.28, "Ga 4s": 0.1, "Ga 4p": 0.3}}, "structure": {"cell": {"a": 7.435, "c": 4.227}, "sites": [["In", "2a", 0, 0, 0], ["In", "4h", 0.1817, 0.6817, 0.5], ["Ga", "4g", 0.3772, 0.8772, 0]], "relaxed_in": "r²SCAN", "starting_structure": "a calculated one from the Alexandria database"}, "ground_state": {"method": "r²SCAN", "program": "our DFT code", "energy_above_hull_meV_per_atom": 78, "magnetic_order": "none"}, "notes_on_the_results": {"notes": ["Within 1.5 eV of the Fermi level the density of states, per eV and atom and averaged over about 0.1 eV, is highest (0.47) at +0.70 eV.", "The remaining notes are on the crystal's structure and ground state.", "Another structure of this formula, one from Alexandria in space group C2/c, lies 10 meV per atom below the crystal."]}, "run_times": {"this_property": ["Our DFT code, r²SCAN single point with density of states (10 atoms, 225 k-points, 1,296-point k-mesh for the density of states): 23 s on 16 vCPUs (Intel Xeon)."]}}